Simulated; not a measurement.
{"molecule": "TaF5", "what": "The cross section and rate for the ionisation of tantalum pentafluoride by electrons, with its polarisability, in the gas", "formula": "F5Ta", "about": "Each species is calculated as one molecule in vacuum, in its lowest form found. Molecules are chosen to fill series, and some have never been made.", "series": ["The ions of MF5, in the gas", "The ions of TaF4X, in the gas", "The ions of TaX5, in the gas", "The ions of TaH₅₋ₙFₙ, in the gas", "The ions of TaFₙ, in the gas", "The ions of TaF₅₋ₙClₙ, in the gas", "The ions of TaF₅₋ₙ(NH2)ₙ, in the gas"], "method": {"structure": "The lowest form found of the neutral, a singlet, from starts that the learned potential OrbMol-v2 proposed. It was relaxed in ωB97X-D3(BJ), in PySCF.", "cross_section": "The binary-encounter-Bethe (BEB) model of Kim and Rudd (Phys. Rev. A 50, 3954), a formula with no fitted constant, on the binding and kinetic energies of Hartree–Fock orbitals from PySCF 2.15.1. Those are in def2-TZVP. The level with the largest share (98%) of the orbital that ωB97X-D3(BJ)'s ion lacks is moved to ωB97M-V's vertical ionisation energy, as is any that lies above that, and the others keep Hartree–Fock's energies, which are often too deep. The rates depend strongly on those levels, so they're rougher than the peak. It's the total over all the ions that a collision gives, but leaves out excitation followed by autoionisation. Orbitals of like energies are listed together. Atoms beyond Ne have that basis uncontracted, and SBKJC core potentials, after Huo and Kim (Chem. Phys. Lett. 319, 576). Ionisation from those cores is left out.", "on_G₀W₀'s_levels": "The same sum, on ωB97X-D3(BJ)'s orbitals in that basis, with their binding energies from PySCF's G₀W₀ (density-fitted, by analytic continuation), and with no level moved. Each estimates a band of the photoelectron spectrum, without spin–orbit coupling, though beyond about 20 eV a real band often breaks up into satellites. Levels that DFT puts deeper than 40 eV only keep DFT's energies, and are marked so. A level's make-up is Löwdin's, in the free atoms' orbitals.", "dipole_and_polarisability": "ωB97M-V without its VV10 term, in PySCF, with all electrons in x2c-TZVPPall and diffuse functions. The polarisability is the electronic part alone, from the dipole in small static fields."}, "checks_against_measurements": ["On 1 measured peak cross section of a transition metal's compound, BEB on Hartree–Fock's levels is off by 0.30 Å² (2.0%), but that is too few to judge. BEB on G₀W₀'s levels is off by 9.7%.", "The rates, and the cross sections away from the peak, aren't checked.", "On 23 measured first photoelectron bands of transition metals' compounds (mostly closed shells), G₀W₀ is off by a mean of 0.25 eV (2.6%) and at most 0.7 eV, which passes the limit of 5% that was set beforehand. Their deeper levels aren't checked.", "On 16 measured polarisabilities (of hydrides, halides, three metallocenes and OsO4), ωB97M-V is off by a mean of 0.31 Å³ (3.6%), which passes the limit of 6% that was set beforehand, as do its trends. It had no case like this one, so this counts as unchecked."], "vertical_ionisation_energy_eV": {"ωB97M-V": 15.13, "PBE0-D3(BJ)": 14.59, "r²SCAN-D4": 13.97, "B2GP-PLYP-D3(BJ)": 15.41, "CCSD(T)": 15.39}, "Hartree–Fock_orbitals_[binding_eV,kinetic_eV,electrons]": [[17.8, 87.8, 4, "moved to the ionisation energy"], [18.0, 85.7, 6], [19.0, 83.3, 8], [20.4, 76.1, 10], [21.0, 79.1, 2], [42.2, 108.0, 2], [43.4, 105.7, 6], [44.3, 104.9, 2], [55.3, 48.0, 6], [93.9, 36.2, 2], [716.5, 1013.4, 10]], "BEB_cross_section_Å²": {"20 eV": 0.426, "30 eV": 2.75, "50 eV": 5.5, "70 eV": 6.85, "100 eV": 7.64, "200 eV": 7.34, "500 eV": 5.01, "1000 eV": 3.23}, "its_peak": {"eV": 127, "Å²": 7.78}, "BEB_rate_coefficient_for_Maxwellian_electrons_m³_per_s": {"kT = 2 eV": {"value": 7.9e-18, "with_the_methods'_highest_and_lowest_ionisation_energies": [7.2e-18, 1.3e-17]}, "kT = 3 eV": {"value": 1.8e-16, "with_the_methods'_highest_and_lowest_ionisation_energies": [1.7e-16, 2.3e-16]}, "kT = 5 eV": {"value": 2.6e-15, "with_the_methods'_highest_and_lowest_ionisation_energies": [2.6e-15, 3e-15]}, "kT = 10 eV": {"value": 2.6e-14, "with_the_methods'_highest_and_lowest_ionisation_energies": [2.5e-14, 2.7e-14]}}, "on_G₀W₀'s_levels": {"G₀W₀_levels_[binding_eV,kinetic_eV,electrons,make-up]": [[15.4, 90.9, 6, "99% F 2p"], [15.6, 85.4, 4, "99% F 2p"], [16.5, 84.8, 8, "98% F 2p"], [17.8, 70.0, 4, "78% F 2p, 21% Ta 5d"], [17.9, 78.5, 6, "83% F 2p"], [18.3, 80.0, 2, "81% F 2p"], [37.0, 107.6, 4, "90% F 2s"], [37.7, 107.7, 6, "89% F 2s"], [49.5, 46.9, 6, "94% Ta 5p", "DFT's"], [83.7, 36.6, 2, "98% Ta 5s", "DFT's"], [674.7, 1012.9, 10, "100% F 1s", "DFT's"]], "BEB_cross_section_Å²": {"20 eV": 1.12, "30 eV": 3.98, "50 eV": 7.09, "70 eV": 8.55, "100 eV": 9.31, "200 eV": 8.7, "500 eV": 5.83, "1000 eV": 3.74}, "its_peak": {"eV": 118, "Å²": 9.39}, "BEB_rate_coefficient_for_Maxwellian_electrons_m³_per_s": {"kT = 2 eV": 1.7e-17, "kT = 3 eV": 3.4e-16, "kT = 5 eV": 4.4e-15, "kT = 10 eV": 3.7e-14}, "agreement": "Its first level, at 15.29 eV, is 1% above ωB97M-V's vertical ionisation energy. Its peak is 21% above that on Hartree–Fock's levels, and its rate at kT = 3 eV is 95% above theirs."}, "in_ωB97M-V": {"dipole_moment_D": 0.0, "mean_polarisability_Å³": 5.88}, "atoms_in_ωB97X-D3(BJ)_Å": "Ta 0.000 0.000 0.000; F 1.103 0.157 1.513; F -1.102 -0.156 -1.514; F -0.532 1.760 0.203; F -0.950 -1.349 0.835; F 1.479 -0.412 -1.033", "run_times": ["ωB97X-D3(BJ) relaxations of a neutral species, with its vibrations, and its single points in four functionals and with spin–orbit coupling, and its ions at that structure, its Hartree–Fock orbitals and its dipole in small fields, in PySCF (6 atoms): 746 s on 8 vCPUs (AMD EPYC).", "ωB97X-D3(BJ) single points of a neutral and its cation, with the neutral's Hartree–Fock orbitals and G0W0 levels, in PySCF (6 atoms): 27 s on 4 vCPUs (AMD EPYC)."]}